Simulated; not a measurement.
{"formula": "Rb2SiTe3", "space_group": "C2/m", "property": "effective masses", "method": {"name": "r²SCAN+rVV10 without spin–orbit coupling or phonons, as the bare bands' conductivity masses, averaged over each edge's carriers at 300 K", "program": "The DFT code and BoltzTraP2 26.3.1", "known_error": "In our tests against HSE06 with spin–orbit coupling, r²SCAN's mean masses were 8% off for the electrons of 12 semiconductors and 13% off for the holes of nine, which were mostly too light."}, "notes": ["A carrier's mass is the harmonic mean over directions.", "The distance to the next band is the least at one k-point, among the states within 0.1 eV of the edge.", "Coordinates of k are in the reciprocal axes of the conventional cell.", "The remaining notes are on the crystal's structure and ground state.", "Without spin–orbit coupling, a narrow gap in r²SCAN+rVV10 of a compound of Sb, Te, Hg or Tl can be too wide as well as too narrow."], "values": {"electron_mass_mₑ": 0.81, "electron_masses_by_direction_mₑ": {"along b": 0.57, "at 18° from [101]": 0.67, "at 3° from [10−1]": 2.2}, "electron_density_of_states_mass_mₑ": 0.91, "effective_density_of_conduction_states_at_300_K_per_cm3": 2.2e+19, "conduction_bottom_at": "zone-boundary point k = (1, 0, −0.5)", "distance_to_the_next_conduction_band_eV": 1.09, "hole_mass_mₑ": 1.3, "hole_masses_by_direction_mₑ": {"along b": 0.94, "normal to the ab plane": 1.1, "along a": 2.6}, "hole_density_of_states_mass_mₑ": 1.3, "effective_density_of_valence_states_at_300_K_per_cm3": 3.7e+19, "valence_top_at": "Γ", "distance_to_the_next_valence_band_eV": 0.08}, "structure": {"cell": {"a": 14.522, "b": 7.557, "c": 10.514, "beta": 123.28}, "sites": [["Rb", "4i", 0.0907, 0, 0.3724], ["Rb", "4i", 0.3074, 0, 0.1767], ["Si", "4i", 0.3812, 0, 0.8141], ["Te", "4g", 0, 0.2498, 0], ["Te", "4i", 0.1972, 0, 0.7729], ["Te", "4i", 0.3917, 0, 0.5883]], "relaxed_in": "r²SCAN+rVV10", "starting_structure": "a calculated one from the Open Quantum Materials Database"}, "ground_state": {"method": "r²SCAN+rVV10", "program": "dft", "energy_above_hull_meV_per_atom": 10, "magnetic_order": "none"}, "run_times": {"this_property": ["r²SCAN+rVV10 single point with band energies, 5 runs (12 atoms, 24 k-points): from 12 s (bands at 35 k-points) to 55 s (bands at 320 k-points) on 16 vCPUs (Intel Xeon), summing to 2.6 min.", "r²SCAN+rVV10 single point with band energies (12 atoms, 24 k-points, bands at 12 k-points): 26 s on 4 vCPUs (Intel Xeon).", "BoltzTraP2, band interpolation and Boltzmann transport (12 atoms, 5 bands, 472 irreducible k-points): 11 s on 4 vCPUs (AMD EPYC).", "Together these used 44 vCPU-minutes."]}}